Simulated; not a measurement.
{"formula": "Mn3In2F8", "space_group": "C2/m", "property": "band gap and magnetic moments under pressure", "method": {"name": "r²SCAN+U+rVV10 (U = 1.7 eV on Mn), from cells of slightly less and more volume with the shape and atoms relaxed, at 0 K", "program": "dft", "known_error": "In our tests of r²SCAN on nine mostly stiff crystals without moments, the gap's dE/d ln V was on average 1.0 eV from the measured one and its dE/dP 7 meV per GPa, though a soft crystal's error per GPa can be many times that, and those tests say nothing of a magnet's slopes."}, "notes": ["Its molecules, chains or layers are only weakly bound to one another, so the modulus, and any slope per GPa, is rough.", "The remaining notes are on the crystal's structure and ground state.", "In our tests on five chlorides and bromides, the gap in r²SCAN with a U was up to 1.5 eV too narrow. We have tested no fluoride, whose gap may be several eV too narrow.", "r²SCAN+U+rVV10 can choose the wrong magnetic order, or give one to a crystal that really has none."], "caution": "The crystal's structure or ground state is in some doubt; see the notes after the results.", "structure": {"cell": {"a": 13.932, "b": 6.368, "c": 5.527, "beta": 108.97}, "sites": [["Mn", "2a", 0, 0, 0], ["Mn", "4h", 0, 0.2587, 0.5], ["In", "4i", 0.3064, 0, 0.8455], ["F", "4i", 0.0775, 0, 0.3972], ["F", "4i", 0.4095, 0, 0.5707], ["F", "8j", 0.0812, 0.2463, 0.8957]], "relaxed_in": "r²SCAN+U+rVV10 (U = 1.7 eV on Mn)", "starting_structure": "a calculated one from the Alexandria database"}, "values": {"gap_slope_with_pressure_meV_per_GPa": -154, "gap_slope_with_log_volume_eV": 2.57, "least_direct_gap_slope_with_log_volume_eV": 2.16, "log_moment_slope_with_log_volume": 0.01, "hydrostatic_bulk_modulus_GPa": 16.7}, "ground_state": {"method": "r²SCAN+U+rVV10", "program": "dft", "energy_above_hull_meV_per_atom": 88, "band_gap_eV": 3.05, "magnetic_order": "antiferromagnetic", "kind_of_order_is_decided_in_this_method": false}, "notes_on_the_results": {"notes": ["With 2% less and more volume (steps of 0.02 in ln V), and the shape and atoms relaxed, in the same magnetic order, the pressure changes by +0.38 and −0.29 GPa, which is a bulk modulus of 16.7 GPa. Each 1% of volume changes a by 0.81%, b by 0.10% and c by 0.07%, and the angles too.", "The r²SCAN+U+rVV10 gap changes by −50 meV when squeezed and by +53 meV when stretched, so dE/d ln V is 2.57 eV and dE/dP is −153.8 meV per GPa.", "The least direct gap changes by −41 meV when squeezed and by +45 meV when stretched, so its dE/d ln V is 2.16 eV and its dE/dP is −129.0 meV per GPa.", "The integral of the spin density's size, which is 1.15 μB per atom, changes by −0.01% when squeezed and by +0.01% when stretched, so d ln m/d ln V is 0.01.", "The remaining notes are on the crystal's structure and ground state.", "The magnetic order is undecided, since the lowest states are too close to rank with confidence.", "The gap depends on the order: in r²SCAN+U+rVV10 and on the same k-points, another state, with a net moment of 15.0 μB per formula unit, has a gap that is 0.15 eV narrower."]}, "run_times": {"this_property": ["r²SCAN+U+rVV10 relaxation in a fixed cell, 11 runs (26 atoms, 100 k-points, spin-polarised): from 44 s (2 steps) to 87 s (4 steps) on 16 vCPUs (AMD EPYC), summing to 12 min.", "r²SCAN+U+rVV10 single point with band energies, 3 runs (26 atoms, 100 k-points, spin-polarised): from 32 s (bands at 42 k-points) to 36 s (bands at 43 k-points) on 16 vCPUs (AMD EPYC), summing to 1.7 min.", "Together these used 3.6 vCPU-hours."]}}